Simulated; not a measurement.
{"series": "Capture at the (+2/+1) level of defects on a site of C in diamond", "what_changes": "the atom that is put in", "about": "These values are gathered from the members' own records, and the series may have further members that aren't given here. A pair of members is compared in the methods that have both. The methods disagree on it if two put it in opposite orders, each by more than any stated margin, and it's otherwise too close to tell if one is within that margin. Signs are counted likewise. A percentage is null where the mean size is within the margin. Agreement between methods doesn't show that they're right.", "quantities": [{"quantity": "the level above the valence band, in eV", "methods_and_checks": ["DFT, in supercells of 120 to 224 sites, with the screened hybrid HSE06, r²SCAN with 1/ε∞ of exact exchange (DD-r²SCAN), the middle-range hybrid HISS and plain r²SCAN. Each has its own band edges and its own curves, along the line between the two charges' minima. A small v is a vacancy. HSE06's levels passed their lab check, missing 55 measured ones, mostly in Si, Ge and GaN, by 0.13 eV on average (10% of the gap), while HISS's and r²SCAN's failed it. HSE06's differences within a host missed by 0.14 eV, nearly their own mean size, its only three in oxides were about 0.4 eV too shallow, and no gate oxide or silicon nitride was checked."], "members": [{"member": "v_C", "note": "It's outside the gap in r²SCAN.", "HSE06": 0.27, "r²SCAN": -0.12}, {"member": "O_C", "note": "Its own record has further notes. It's outside the gap in r²SCAN.", "HISS": 0.47, "r²SCAN": -0.08}, {"member": "F_C", "note": "Its own record has further notes. It's outside the gap in r²SCAN.", "HISS": 0.27}, {"member": "S_C", "HSE06": 2.47, "DD-r²SCAN": 2.55, "HISS": 2.88, "r²SCAN": 1.88}, {"member": "Cl_C", "note": "Its own record has further notes.", "HSE06": 1.21, "DD-r²SCAN": 1.23, "HISS": 1.48}, {"member": "Ni_C", "HSE06": 0.24, "r²SCAN": 0.04}, {"member": "Se_C", "note": "Its own record has further notes.", "HSE06": 2.91, "DD-r²SCAN": 3.02, "HISS": 3.41, "r²SCAN": 2.31}, {"member": "Y_C", "note": "Its own record has further notes. It's outside the gap in r²SCAN.", "DD-r²SCAN": 0.39, "HISS": 0.54, "r²SCAN": -0.21}, {"member": "Mo_C", "note": "Its own record has further notes. It's outside the gap in r²SCAN.", "HSE06": 0.12, "DD-r²SCAN": 0.14, "HISS": 0.25}, {"member": "Pd_C", "HSE06": 0.95, "DD-r²SCAN": 1.06, "HISS": 1.11, "r²SCAN": 0.64}, {"member": "Ag_C", "note": "Its own record has further notes.", "HSE06": 0.39, "DD-r²SCAN": 0.47, "r²SCAN": 0.09}, {"member": "W_C", "note": "Its own record has further notes. It's outside the gap in r²SCAN.", "HSE06": 0.42, "DD-r²SCAN": 0.46, "HISS": 0.59, "r²SCAN": -0.02}, {"member": "Pt_C", "HSE06": 1.17, "DD-r²SCAN": 1.29, "HISS": 1.38}, {"member": "Au_C", "note": "Its own record has further notes.", "HSE06": 0.61, "DD-r²SCAN": 0.7, "HISS": 0.78, "r²SCAN": 0.27}]}, {"quantity": "the mean of the two charges' relaxation energies, in eV", "methods_and_checks": ["DFT, in supercells of 120 to 224 sites, with the screened hybrid HSE06, r²SCAN with 1/ε∞ of exact exchange (DD-r²SCAN), the middle-range hybrid HISS and plain r²SCAN. Each has its own band edges and its own curves, along the line between the two charges' minima. A small v is a vacancy. These missed their lab check: 20 in HSE06, mostly in GaN, were too large by 0.17 eV on average (53% of their mean), as an offset and not a factor, though changes within a host were good to 28%."], "members": [{"member": "v_C", "HSE06": 0.12, "DD-r²SCAN": 0.12, "HISS": 0.13, "r²SCAN": 0.11}, {"member": "O_C", "note": "Its own record has further notes.", "HSE06": 0.61, "DD-r²SCAN": 0.65, "HISS": 0.88, "r²SCAN": 0.46}, {"member": "F_C", "note": "Its own record has further notes.", "HSE06": 0.16, "r²SCAN": 0.12}, {"member": "S_C", "HSE06": 0.48, "DD-r²SCAN": 0.49, "HISS": 0.52, "r²SCAN": 0.44}, {"member": "Cl_C", "note": "Its own record has further notes.", "HSE06": 0.61, "DD-r²SCAN": 0.66, "HISS": 0.78}, {"member": "Ni_C", "HSE06": 0.24, "DD-r²SCAN": 0.24, "HISS": 0.27}, {"member": "Se_C", "note": "Its own record has further notes.", "HSE06": 0.59, "DD-r²SCAN": 0.6, "HISS": 0.63, "r²SCAN": 0.56}, {"member": "Y_C", "note": "Its own record has further notes. r²SCAN's rests on an extended curve. In HSE06, DD-r²SCAN, HISS and r²SCAN Y_C(+1) changes its electronic state on the way to the conduction band, probably as its remaining hole hops to the carrier's atom.", "DD-r²SCAN": 0.31}, {"member": "Mo_C", "note": "Its own record has further notes.", "HSE06": 0.87, "DD-r²SCAN": 0.87, "HISS": 0.9, "r²SCAN": 0.81}, {"member": "Pd_C", "HSE06": 0.27, "HISS": 0.31}, {"member": "Ag_C", "note": "Its own record has further notes.", "HSE06": 0.18, "DD-r²SCAN": 0.18, "r²SCAN": 0.14}, {"member": "W_C", "note": "Its own record has further notes.", "HSE06": 0.89, "DD-r²SCAN": 0.89, "HISS": 0.92, "r²SCAN": 0.84}, {"member": "Pt_C", "HSE06": 0.27, "r²SCAN": 0.24}, {"member": "Au_C", "note": "Its own record has further notes. r²SCAN's rests on an extended curve.", "HISS": 0.22, "r²SCAN": 0.16}]}, {"quantity": "the classical barrier to capturing a hole, in eV, where the level is in the gap and the curves give one under 2.5", "methods_and_checks": ["DFT, in supercells of 120 to 224 sites, with the screened hybrid HSE06, r²SCAN with 1/ε∞ of exact exchange (DD-r²SCAN), the middle-range hybrid HISS and plain r²SCAN. Each has its own band edges and its own curves, along the line between the two charges' minima. A small v is a vacancy. These missed their lab check: half of 16 in HSE06 were 0.12 to 2.3 eV where the measured activation energy is under 0.09, so a high one doesn't show that the real capture is slow."], "members": [{"member": "v_C", "HSE06": 0.04, "DD-r²SCAN": 0.02, "HISS": 0.05}, {"member": "O_C", "note": "Its own record has further notes.", "HSE06": 0.0, "DD-r²SCAN": 0.0, "HISS": 0.0}, {"member": "F_C", "note": "Its own record has further notes.", "HSE06": 0.02, "DD-r²SCAN": 0.01, "HISS": 0.0}, {"member": "S_C", "note": "HSE06's is over 2.5."}, {"member": "Cl_C", "note": "Its own record has further notes. HSE06's is 0.2 to 0.5, by where the extension begins."}, {"member": "Ni_C", "HSE06": 0.0, "DD-r²SCAN": 0.01, "HISS": 0.0, "r²SCAN": 0.03}, {"member": "Se_C", "note": "Its own record has further notes. HSE06's is over 2.5."}, {"member": "Y_C", "note": "Its own record has further notes. HSE06's, DD-r²SCAN's and HISS's rest on an extended curve.", "HSE06": 0.02, "DD-r²SCAN": 0.0, "HISS": 0.02}, {"member": "Mo_C", "note": "Its own record has further notes."}, {"member": "Pd_C"}, {"member": "Ag_C", "note": "Its own record has further notes. HSE06's and r²SCAN's rest on an extended curve.", "HSE06": 0.07, "r²SCAN": 0.01}, {"member": "W_C", "note": "Its own record has further notes."}, {"member": "Pt_C"}, {"member": "Au_C", "note": "Its own record has further notes. HSE06's, DD-r²SCAN's, HISS's and r²SCAN's rest on an extended curve.", "r²SCAN": 0.02}]}]}